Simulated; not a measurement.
{"formula": "Ba4OCl6", "space_group": "P6_3mc", "property": "Bader charges", "method": {"name": "r²SCAN+rVV10, with Bader's analysis of the density", "program": "our DFT code", "known_error": "In our tests on over 100 crystals, our DFT code's and VASP's mean charges of an element differed by 0.01 e in the median, and by about 0.3 e at most, in perchlorates, where our DFT code's match a calculation with all the electrons."}, "notes": ["A Bader charge is not an oxidation state: in a salt it's usually smaller, and in an alloy it also counts how the atoms share the space.", "Our own script averages the atoms' charges, and gives any maximum of the density on a bond between two like atoms of a non-metal or metalloid to those atoms.", "The remaining notes are on the crystal's structure and ground state.", "The gap of a halide in r²SCAN+rVV10 is typically 25 to 35% too narrow, by our tests."], "structure": {"cell": {"a": 9.968, "c": 7.487}, "sites": [["Ba", "2b", "1/3", "2/3", 0], ["Ba", "6c", 0.1955, 0.8045, 0.4349], ["O", "2b", "1/3", "2/3", 0.3333], ["Cl", "6c", 0.1448, 0.8552, 0.0325], ["Cl", "6c", 0.4716, 0.5284, 0.7199]], "relaxed_in": "r²SCAN+rVV10", "starting_structure": "a measured one from the Crystallography Open Database"}, "values": {"mean_charges_e": {"Ba": 1.58, "O": -1.43, "Cl": -0.82}, "mean_basin_volumes_Å3": {"Ba": 26.1, "O": 16.4, "Cl": 32.5}}, "ground_state": {"method": "r²SCAN+rVV10", "program": "our DFT code", "energy_above_hull_meV_per_atom": 0, "magnetic_order": "none"}, "notes_on_the_results": {"notes": ["The basins leave out 2% of the cell, where the density is under 0.001 electrons per bohr³."]}, "run_times": {"this_property": ["Our DFT code, r²SCAN+rVV10 single point with Bader charges (22 atoms, 80 k-points): 16 s on 16 vCPUs (AMD EPYC)."]}}